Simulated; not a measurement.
{"formula": "Mg2SnSiP4", "space_group": "I-4", "property": "core-level shift in X-ray photoemission", "of": {"line": "P 2p", "reference": "CoP, in space group 62"}, "method": {"name": "r²SCAN without spin–orbit coupling, with a core electron taken out of one atom in a supercell of 64 atoms, and the valence electrons relaxed (ΔSCF). Our own script subtracts the reference crystal's result", "program": "VASP 6.6.1, with our DFT code and pydefect 0.10.1 for a charged supercell's images", "known_error": "In our tests on 31 lines of mostly covalent crystals with a gap and no oxygen or halogen, it missed the measured shifts by 0.3 eV on average, usually too high, and by about 0.9 in diamond, AlN and ZnS, while in ionic oxides most shifts were about 1 eV too high."}, "notes": ["The hole leaves the supercell charged. The screening part includes a correction of +0.23 eV for its periodic images, with the electrons' permittivity of 7.8 to 8.3 that our DFT code gives in r²SCAN.", "Counted from the valence band's top, as the known error's measurements of such crystals are too, a shift tells as much of that top as of the atom's charge. Counted from the Fermi level, as most spectra are, the line would lie higher by up to that top's real distance from the conduction band. The top is r²SCAN's, whose error differs between kinds of state, so a small shift between two crystals with unlike tops may be the functional's.", "A positive shift is a higher binding energy than the reference's. The initial-state part is from the level's depth in the ground state, and the screening part is positive where the hole is screened less well than in the reference. Satellites, vibrations and surfaces are left out.", "The level's depth is from the crystal's own cell, and the screening part from two runs of the supercell with the same settings, with the hole and without. There the hole's atom is a species of its own, and the others may have softer PAW files.", "The reference was calculated at its measured structure.", "The remaining notes are on the crystal's structure and ground state.", "The gap in r²SCAN is typically 20 to 30% too narrow, by our tests."], "structure": {"cell": {"a": 5.8, "c": 10.888}, "sites": [["Mg", "2a", 0, 0, 0], ["Mg", "2c", 0, 0.5, 0.25], ["Sn", "2b", 0, 0, 0.5], ["Si", "2d", 0, 0.5, 0.75], ["P", "8g", 0.2287, 0.273, 0.8661]], "relaxed_in": "r²SCAN", "starting_structure": "a calculated one from the Open Quantum Materials Database"}, "values": {"binding_energy_from_the_valence_band_top_eV": 127.28, "binding_energy_shift_eV": -2.22, "initial_state_part_eV": -2.82, "screening_part_eV": 0.59, "counted_from": "the valence band's top", "reference_counted_from": "the Fermi level"}, "ground_state": {"method": "r²SCAN", "program": "our DFT code", "energy_above_hull_meV_per_atom": 4, "magnetic_order": "none"}, "run_times": {"this_property": ["Our DFT code, r²SCAN DFPT permittivity and Born charges with their ground state (8 atoms, 5×5×5 k-mesh, further k-points of its own for the field's response): 14 s on 16 vCPUs (AMD EPYC).", "pydefect, image-charge correction: 2 s on 4 vCPUs (AMD EPYC).", "Its runs, timed or not, include those on its reference."]}}